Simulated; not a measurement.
{"formula": "CsYbInTe3", "space_group": "Cmcm", "property": "orbital make-up of the electronic states", "method": {"name": "r²SCAN+rVV10, with Löwdin's projections of the states", "program": "our DFT code", "known_error": "In our tests on 61 crystals, our DFT code and VASP agreed within 0.05 eV on a centre and 1 point on a share nine times in ten, but another choice of orbitals often changes a share by 10 to 60% of itself, and typically moves a centre by 0.1 eV, or by 0.3 for an early metal's d and 0.7 for a metal's p."}, "notes": ["Our DFT code projects the states on free atoms' orbitals, made orthogonal by Löwdin's method, and our own script averages over energy, so counts and shares are approximate.", "A shell's centre is the mean energy of the middle 80% of its filled states, over all its element's atoms, and its marks are the means around their 10% and 90% points. Its count includes its share of the bonds, so a formally empty shell has one too.", "Densities of states are of both spins, and are converged to about 5%, except beside narrow peaks and in dips. Those at the Fermi level are averaged over about 0.1 eV, so beside a steep edge they take in its tail.", "The empty d shell of Cs isn't projected on, though those of Ca, Sr and Ba are. So the other atoms' figures take in part of that weight, and can read up to about a fifth higher than they would beside one of those three.", "The rest of the states lies in shells that aren't named, such as most elements' outer s, or in no orbital, as between the atoms. Most metals' empty p shells aren't projected on, so their neighbours' counts and shares take in part of that weight.", "The d shell of Yb is wide enough to take in part of the neighbours' states, so its weight in the filled states and at the Fermi level can be too high.", "The remaining notes are on the crystal's structure and ground state.", "r²SCAN binds trivalent Yb too weakly, by about 0.6 eV for each Yb atom beyond its usual error, and divalent YbCl₂ by 0.4, in our tests against measurement."], "caution": "The crystal's structure or ground state is in some doubt; see the notes after the results.", "values": {"filled_shells": {"Cs 5p": {"electrons_per_atom": 6.0, "centre_eV": -9.91, "lower_mark_eV": -10.0, "upper_mark_eV": -9.8}, "Yb 5d": {"electrons_per_atom": 1.6, "centre_eV": null, "lower_mark_eV": null, "upper_mark_eV": -2.4}, "Yb 4f": {"electrons_per_atom": 13.8, "centre_eV": -0.3, "lower_mark_eV": -0.5, "upper_mark_eV": -0.2}, "In 5s": {"electrons_per_atom": 1.1, "centre_eV": -7.24, "lower_mark_eV": -12.3, "upper_mark_eV": -4.4}, "In 5p": {"electrons_per_atom": 1.8, "centre_eV": null, "lower_mark_eV": null, "upper_mark_eV": -3.0}, "Te 5s": {"electrons_per_atom": 1.7, "centre_eV": -11.79, "lower_mark_eV": -12.7, "upper_mark_eV": -8.9}, "Te 5p": {"electrons_per_atom": 4.6, "centre_eV": -3.16, "lower_mark_eV": -5.1, "upper_mark_eV": -2.1}}, "states_at_the_fermi_level_per_eV_per_atom": null, "mean_states_per_eV_per_atom_in_ranges_from_the_fermi_level": {"−1.5 to 0 eV": 1.55, "−0.3 to 0 eV": null, "0 to 0.3 eV": 0.19, "0 to 1.5 eV": 0.25}, "shares_at_the_fermi_level_percent": {"Yb 4f": 88, "Te 5p": 5, "In 5s": 4, "In 5p": 1, "Yb 5d": 1, "Te 5s": 1, "the rest": 1}, "states_at_the_fermi_level_per_eV_per_atom_of_its_element": null}, "structure": {"cell": {"a": 4.6, "b": 16.79, "c": 11.892}, "sites": [["Cs", "4c", 0, 0.2518, 0.25], ["Yb", "4a", 0, 0, 0], ["In", "4c", 0, 0.5388, 0.25], ["Te", "4c", 0, 0.9357, 0.25], ["Te", "8f", 0, 0.3747, 0.5519]], "relaxed_in": "r²SCAN+rVV10", "starting_structure": "a calculated one from the Open Quantum Materials Database"}, "ground_state": {"method": "r²SCAN+rVV10", "program": "our DFT code", "energy_above_hull_meV_per_atom": 25, "magnetic_order": "ferromagnetic", "kind_of_order_is_decided_in_this_method": false}, "notes_on_the_results": {"notes": ["Part of Yb 5d lies far down, among the s bands, which pull its lower mark down to −11.9 eV, and can pull its centre too, which comes out at −5.34 eV, so neither is given as a value.", "Part of In 5p lies far down, among the s bands, which pull its lower mark down to −11.9 eV, and can pull its centre too, which comes out at −5.66 eV, so neither is given as a value.", "Energies are from the Fermi level, and states are counted down to −12 eV, or −17 for Cs 5p, Yb 5d, In 5s, In 5p, Te 5s and Te 5p. A shell may have gaps between its marks, so its centre is a mean and needn't be a level. Weight in a distant band can pull a mark far out, and the centre too.", "No value is given for the states at the Fermi level, since the states vary too steeply with energy there for an average to describe them.", "No value is given for the mean density of states from −0.3 to 0 eV, since the k-mesh may be too coarse for it.", "Within 1.5 eV of the Fermi level the density of states, per eV and atom and averaged over about 0.1 eV, is highest (7.36) at −0.30 eV. It stays above half of that from −0.42 to −0.18 eV. Unaveraged, it is under 0.002, as in a gap or a very light band, from about −1.67 to −0.62 eV.", "These states are calculated without spin–orbit coupling, which would split Cs 5p, In 5p, Te 5p and Yb 4f.", "The remaining notes are on the crystal's structure and ground state.", "The magnetic order is undecided, since no order with opposed spins was tried. DFT often gives a metal weak moments that the real one lacks, so this one's may not be real.", "r²SCAN puts ytterbium's filled 4f states too high, which often closes a gap, and then makes its magnetic order unreliable. In that functional the crystal's electrons nearly fill whole bands, so the real one may well be a semiconductor.", "Its moment on Yb probably comes from its 4f states lying too high, since divalent Yb has none."]}, "run_times": {"this_property": ["Our DFT code, r²SCAN+rVV10 single point with density of states (12 atoms, 192 k-points, 1,350-point k-mesh for the density of states, spin-polarised): 5.9 min on 16 vCPUs (Intel Xeon)."]}}